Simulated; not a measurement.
{"formula": "Ta2O5", "space_group": "C2/c", "property": "a dopant's or impurity's charge states, levels and formation energy", "of": {"defect": "interstitial Co"}, "series": ["Guests between the atoms in Ta2O5 (C2/c)", "Co between the atoms in different crystals"], "results": {"r²SCAN": {"method": {"name": "r²SCAN supercell at one k-point, searched from several starting structures in PBEsol, corrected for its size, and set against HSE06's band edges, with the energies of the states that are stable or nearly so from a larger supercell of 168 atoms", "program": "VASP 6.6.1 for the supercells and the alignment of the band edges, and our DFT code for the host's permittivities, gap in HSE06 and competing phases, with our own scripts for the search, the relaxations and the size correction", "known_error": "As it's run here, against 10 measured levels of interstitials (all in Si or Ge), this method was 0.08 eV off on average, or 7% of the gap (18% at worst), where guessing mid-gap is 27% off. Any that it didn't find in the gap (2) count as at its edge. That passed our mark. The tests of the method as it's run here weren't blind: the calculation, and our rules for which values count, were refined after results on those cases had been seen, though nothing was fitted to them. Formation energies were checked only for 8 interstitial 3d metals in Si, and were 0.43 eV (16%) from measured ones on average, and mostly too low.", "formation_energies": "They are VASP's, all lowered by 0.09 eV, which is our DFT code's difference from it on single points at a charge of +2, each with its own elements. That is because VASP's PAW files here are lighter. At a charge of +5 the shifted energy still lies about 0.17 eV above our DFT code's."}, "values": {"host_band_gap_in_HSE06_eV": 4.74, "stable_charges": null, "transition_levels": [{"charges": "+5/+4", "above_valence_band_eV": 0.42, "below_conduction_band_eV": 4.32}, {"charges": "+4/+3", "above_valence_band_eV": 0.9, "below_conduction_band_eV": 3.84}, {"charges": "+3/+2", "above_valence_band_eV": 2.19, "below_conduction_band_eV": 2.55}, {"charges": "+2/+1", "above_valence_band_eV": 3.19, "below_conduction_band_eV": 1.55}, {"charges": "+1/0", "above_valence_band_eV": null, "below_conduction_band_eV": null}], "formation_energy_with_fermi_level_at_valence_band_top_eV": {"+5": -9.06, "+4": -8.64, "+3": -7.75, "+2": -5.56, "+1": -2.37, "0": null}, "formation_energy_with_fermi_level_in_mid_gap_eV": -0.82, "growth_for_these_energies": {"favours_the_defect": "most", "chemical_potentials_from_elements_at_0_K_eV": {"Co": 0.0}, "in_equilibrium_with": ["elemental Co"]}, "unpaired_electrons": {"+5": 2, "+4": 1, "+3": 0, "+2": 3, "+1": 2}, "capture_of_a_carrier": {"charge_before": 1, "captures": "hole", "zero_phonon_line_eV": 3.19, "relaxation_energy_eV": 0.91, "mean_phonon_energy_meV": 54, "huang_rhys_factor": 16.9, "classical_barrier_to_nonradiative_capture_eV": 1.42, "emission_peak_if_radiative_eV": 2.28, "emission_width_at_300_K_eV": 0.59}}, "bader_charges": {"method": "Bader's partition of r²SCAN's density in our DFT code, on VASP's structures and spins, in units of e. They are usually much smaller than formal charges.", "by_the_cell's_charge": {"+5": {"guest": 1.74, "nearest_neighbours": [{"element": "O", "count": 6, "mean_charge": -1.07, "in_the_perfect_crystal": -1.19}]}, "+4": {"guest": 1.67, "nearest_neighbours": [{"element": "O", "count": 6, "mean_charge": -1.13, "in_the_perfect_crystal": -1.19}]}, "+3": {"guest": 1.49, "nearest_neighbours": [{"element": "O", "count": 6, "mean_charge": -1.18, "in_the_perfect_crystal": -1.19}]}, "+2": {"guest": 1.37, "nearest_neighbours": [{"element": "O", "count": 6, "mean_charge": -1.24, "in_the_perfect_crystal": -1.19}]}, "+1": {"guest": 1.03, "nearest_neighbours": [{"element": "O", "count": 6, "mean_charge": -1.24, "in_the_perfect_crystal": -1.19}]}, "−1": {"guest": 0.4, "nearest_neighbours": [{"element": "O", "count": 2, "mean_charge": -1.2, "in_the_perfect_crystal": -1.17}]}}}, "second_code": {"method": "Our DFT code repeated the stable states in r²SCAN as single points on VASP's structures and spins, with its own PAW files and its own energies of the elements. It then searched each for a lower electronic state, with the spin free and the atoms held. The structures, the band edges, any change in a larger supercell and any hydrogen-like estimate are taken from the first calculation, so those aren't checked.", "levels_above_valence_band": {"(+5/+4)": {"VASP_eV": 0.42, "dft_eV": 0.47, "difference_as_percent_of_the_gap": 1.0}, "(+4/+3)": {"VASP_eV": 0.9, "dft_eV": 0.99, "difference_as_percent_of_the_gap": 2.0}, "(+3/+2)": {"VASP_eV": 2.19, "dft_eV": 2.21, "difference_as_percent_of_the_gap": 0.5}, "(+2/+1)": {"VASP_eV": 3.19, "dft_eV": 3.23, "difference_as_percent_of_the_gap": 0.8}}, "formation_energy_from_the_elements_in_mid_gap": {"VASP_eV": -0.73, "dft_eV": -0.82, "difference_as_percent": -12.3}, "search_by_charge": {"+5": "It found no state more than 0.05 eV lower.", "+4": "It found no state more than 0.05 eV lower.", "+3": "It found no state more than 0.05 eV lower.", "+2": "It found no state more than 0.05 eV lower.", "+1": "It found no state more than 0.05 eV lower.", "−1": "It found no state more than 0.05 eV lower."}}, "g0w0": {"method": "Our DFT code ran G₀W₀ from r²SCAN, without spin–orbit coupling, on the host's own cell, with a k-mesh of 3×3×3, and on the defect's closed shells, with the supercell's 70 sites and one k-point. A closed shell's quasiparticle gives the level with the atoms held, and our own code corrects that for the cell's size, taking its charge as a point. VASP's energy of the relaxation that follows is added where an electron leaves, and subtracted where one arrives. A level that takes several electrons at once is the mean of its steps. These levels weren't converged in the cell's size or checked against measurements, and a d or f level can depend strongly on the functional from which G₀W₀ starts.", "host's_gap_eV": 4.9, "levels": {"(+4/+3)": {"r²SCAN's_level_as_percent_of_HSE06's_gap": 19, "G₀W₀'s_level_above_its_valence_band_eV": 0.79, "as_percent_of_its_gap": 16, "steps": [{"from_charge": 3, "to_charge": 4, "G₀W₀'s_level_with_the_atoms_held_eV": 0.13, "r²SCAN's_relaxation_energy_eV": 0.77, "change_in_a_larger_supercell_eV": -0.11}]}}}}, "HSE06": {"method": {"name": "HSE06 supercell at one k-point, with the atoms relaxed from where r²SCAN left them after a search in PBEsol, and also from where the other hybrid did, and corrected for its size, with r²SCAN's changes of energy in a larger supercell of 168 atoms", "program": "Our DFT code, after the semilocal runs in VASP 6.6.1, with our own scripts for the search, the relaxations and the size correction", "known_error": "As it's run here, against 9 measured levels of interstitials (all in Si or Ge), this method was 0.13 eV off on average, or 12% of the gap (28% at worst), where guessing mid-gap is 26% off. Any that it didn't find in the gap (2) count as at its edge. That missed our pass mark, since it lacked over a fifth of the levels. It gave no value for 1 more. The tests of the method as it's run here weren't blind: the calculation, and our rules for which values count, were refined after results on those cases had been seen, though nothing was fitted to them."}, "values": {"host_band_gap_eV": 4.75, "stable_charges": [5, 4, 3, 2, 1, 0], "further_charges_may_be_stable": true, "transition_levels": [{"charges": "+5/+4", "above_valence_band_eV": 0.06, "below_conduction_band_eV": 4.69}, {"charges": "+4/+3", "above_valence_band_eV": 0.56, "below_conduction_band_eV": 4.19}, {"charges": "+3/+2", "above_valence_band_eV": 1.59, "below_conduction_band_eV": 3.16}, {"charges": "+2/+1", "above_valence_band_eV": 3.78, "below_conduction_band_eV": 0.97}, {"charges": "+1/0", "above_valence_band_eV": null, "below_conduction_band_eV": null}], "capture_of_a_carrier": {"charge_before": 1, "captures": "hole", "zero_phonon_line_eV": 3.78, "relaxation_energy_eV": 1.18, "mean_phonon_energy_meV": 57, "huang_rhys_factor": 20.6, "classical_barrier_to_nonradiative_capture_eV": 1.43, "emission_peak_if_radiative_eV": 2.6, "emission_width_at_300_K_eV": 0.68}}}, "DD-RSH-CAM": {"method": {"name": "DD-RSH-CAM supercell at one k-point, with the atoms relaxed from where r²SCAN left them after a search in PBEsol, and corrected for its size, with r²SCAN's changes of energy in a larger supercell of 168 atoms", "program": "Our DFT code, after the semilocal runs in VASP 6.6.1, with our own scripts for the search, the relaxations and the size correction", "known_error": "As it's run here, against 9 measured levels of interstitials (all in Si or Ge), this method was 0.23 eV off on average, or 20% of the gap (54% at worst), and mostly too high, where guessing mid-gap is 26% off. Any that it didn't find in the gap (2) count as at its edge. That missed our pass mark, since it lacked over a fifth of the levels. It gave no value for 1 more. The tests of the method as it's run here weren't blind: the calculation, and our rules for which values count, were refined after results on those cases had been seen, though nothing was fitted to them."}, "values": {"stable_charges": null, "transition_levels": null}}}, "agreement": "This defect has no settled list of stable charges in r²SCAN or DD-RSH-CAM, so the functionals aren't compared on those, or on whether it has donor or acceptor levels. Of the levels that can be compared, (+3/+2) differs most: r²SCAN and HSE06 put it 46% and 33% of the way up their gaps, and differ by 13% of the gap. Levels that aren't settled in r²SCAN, HSE06 and DD-RSH-CAM are left out of this comparison, and may differ more. These results aren't independent: the hybrids start from r²SCAN's structures and spins, or from each other's, and try no other charge, and r²SCAN takes HSE06's band edges.", "formation_energy_from_the_elements_in_mid_gap": {"about": "The guest comes from its element at 0 K, and any atom that it replaces returns to its own, so no compound limits their chemical potentials. The Fermi level is in the middle of HSE06's gap, and each method has its own lowest charge there. The elements have r²SCAN's structures and magnetic orders in each method, but for weak moments and moves worth under 0.05 eV, and any change that r²SCAN found in a larger supercell is added in each. Unless it's noted otherwise, the r²SCAN and rev-vdW-DF2 values are VASP's, shifted by our DFT code's difference from it on single points in r²SCAN. The HSE06 value comes from the same code and supercells as its levels, with no dispersion forces. The rev-vdW-DF2 value comes from single points in VASP on r²SCAN's structures and spins, at each charge within 0.5 eV of the lowest in r²SCAN. HSE06's and rev-vdW-DF2's formation energies haven't been checked against measurements. The charge in mid-gap is +2 in r²SCAN, +2 in HSE06, +3 in rev-vdW-DF2. HSE06's value rests on elemental Co, and a hybrid is poorly suited to a magnetic metal.", "r²SCAN": {"program": "VASP, shifted towards our DFT code", "charge": 2, "energy_eV": -0.82}, "HSE06": {"program": "our DFT code", "charge": 2, "energy_eV": -1.9, "by_charge_with_fermi_level_at_valence_band_top_eV": {"+5": -8.85, "+4": -8.79, "+3": -8.24, "+2": -6.65, "+1": -2.88}}, "rev-vdW-DF2": {"program": "VASP, shifted towards our DFT code", "charge": 3, "energy_eV": -0.21}, "agreement": {"on_the_sign": "they agree", "spread_eV": 1.69, "spread_as_percent_of_the_mean_size": 173}}, "explaining_quantities": {"about": "These are for the first supercell, and the charges that came out stable, except those whose energy is only an estimate. Each functional relaxes from the last one's structure, and stops once it's predicted to gain under 8 meV more (16 in r²SCAN, after its first step), so distances may be a few hundredths of an Å off its own minimum, or still the last one's. One k-point can split bonds that should be equal, by as much as 6% for a soft centre in a narrow gap, and so a splitting of that size doesn't show a real distortion. A guest's move off its site may be false too. Orbitals are Kohn–Sham ones at the supercell's one k-point, which misses the band edges, and count from that functional's own valence-band top with no correction for the cell's charge, so they aren't transition levels. The nearest atoms needn't all be bonded.", "host_band_edges_on_r²SCAN's_structure_with_the_mean_potentials_aligned": {"r²SCAN": {"valence_band_top_eV": 0.0, "conduction_band_bottom_eV": 3.63}, "HSE06": {"valence_band_top_eV": -0.72, "conduction_band_bottom_eV": 4.02}}, "host_static_permittivity_in_r²SCAN_principal_values": [20.1, 29.1, 47.3], "r²SCAN": {"moments_and_shares": "within VASP's atomic spheres", "by_charge": {"+5": {"is_settled": false, "nearest_atoms_Å": {"O": [1.78, 1.8, 1.81, 1.91, 1.92, 1.95]}, "largest_move_of_a_host_atom_Å": 0.34, "the_cell's_moment_μB": 2, "moment_on_the_guest_μB": 1.09, "highest_filled_orbital": {"eV": -0.16, "percent_on_the_guest": 10}, "lowest_empty_orbital": {"eV": 0.46, "percent_on_the_guest": 50}}, "+4": {"is_settled": false, "nearest_atoms_Å": {"O": [1.81, 1.81, 1.89, 1.9, 1.91, 1.98]}, "largest_move_of_a_host_atom_Å": 0.3, "the_cell's_moment_μB": 1, "moment_on_the_guest_μB": 0.76, "highest_filled_orbital": {"eV": 0.05, "percent_on_the_guest": 43}, "lowest_empty_orbital": {"eV": 0.89, "percent_on_the_guest": 70}}, "+3": {"is_settled": false, "nearest_atoms_Å": {"O": [1.88, 1.89, 1.91, 1.93, 1.93, 1.96]}, "largest_move_of_a_host_atom_Å": 0.26, "the_cell's_moment_μB": 0, "highest_filled_orbital": {"eV": 0.41, "percent_on_the_guest": 69}, "lowest_empty_orbital": {"eV": 2.85, "percent_on_the_guest": 66}}, "+2": {"is_settled": false, "nearest_atoms_Å": {"O": [1.97, 1.97, 2.02, 2.02, 2.17, 2.28]}, "largest_move_of_a_host_atom_Å": 0.16, "the_cell's_moment_μB": 3, "moment_on_the_guest_μB": 2.61, "highest_filled_orbital": {"eV": 1.33, "percent_on_the_guest": 85}, "lowest_empty_orbital": {"eV": 2.92, "percent_on_the_guest": 78}}, "+1": {"is_settled": false, "nearest_atoms_Å": {"O": [1.99, 2.06, 2.07, 2.12, 2.15, 2.16]}, "largest_move_of_a_host_atom_Å": 0.1, "the_cell's_moment_μB": 2, "moment_on_the_guest_μB": 2.0, "highest_filled_orbital": {"eV": 2.28, "percent_on_the_guest": 85}, "lowest_empty_orbital": {"eV": 3.73, "percent_on_the_guest": 2}}, "-1": {"is_settled": false, "nearest_atoms_Å": {"O": [1.81, 1.84, 2.32], "Ta": [2.46]}, "largest_move_of_a_host_atom_Å": 0.46, "the_cell's_moment_μB": 0, "highest_filled_orbital": {"eV": 2.81, "percent_on_the_guest": 86}, "lowest_empty_orbital": {"eV": 3.77, "percent_on_the_guest": 1}}}}, "HSE06": {"moments_and_shares": "Hirshfeld's and Voronoi's, in our DFT code", "by_charge": {"+5": {"nearest_atoms_Å": {"O": [1.77, 1.78, 1.85, 1.87, 1.9, 1.96]}, "largest_move_of_a_host_atom_Å": 0.34, "the_cell's_moment_μB": 2, "moment_on_the_guest_μB": 0.95, "highest_filled_orbital": {"eV": -0.16, "percent_on_the_guest": 0}, "lowest_empty_orbital": {"eV": 1.82, "percent_on_the_guest": 9}}, "+4": {"nearest_atoms_Å": {"O": [1.78, 1.8, 1.88, 1.9, 1.9, 1.96]}, "largest_move_of_a_host_atom_Å": 0.33, "the_cell's_moment_μB": 1, "moment_on_the_guest_μB": 0.92, "highest_filled_orbital": {"eV": -0.15, "percent_on_the_guest": 2}, "lowest_empty_orbital": {"eV": 2.59, "percent_on_the_guest": 71}}, "+3": {"nearest_atoms_Å": {"O": [1.86, 1.91, 1.91, 1.93, 1.94, 1.96]}, "largest_move_of_a_host_atom_Å": 0.27, "the_cell's_moment_μB": 0, "highest_filled_orbital": {"eV": -0.13, "percent_on_the_guest": 9}, "lowest_empty_orbital": {"eV": 4.35, "percent_on_the_guest": 56}}, "+2": {"nearest_atoms_Å": {"O": [1.95, 2.0, 2.0, 2.05, 2.17, 2.32]}, "largest_move_of_a_host_atom_Å": 0.16, "the_cell's_moment_μB": 3, "moment_on_the_guest_μB": 2.65, "highest_filled_orbital": {"eV": 0.68, "percent_on_the_guest": 72}, "lowest_empty_orbital": {"eV": 4.69, "percent_on_the_guest": 19}}, "+1": {"nearest_atoms_Å": {"O": [2.02, 2.07, 2.09, 2.15, 2.16, 2.16]}, "largest_move_of_a_host_atom_Å": 0.09, "the_cell's_moment_μB": 2, "moment_on_the_guest_μB": 1.98, "highest_filled_orbital": {"eV": 2.34, "percent_on_the_guest": 71}, "lowest_empty_orbital": {"eV": 4.85, "percent_on_the_guest": 1}}}}}, "structure": {"host": {"relaxed_in": "r²SCAN", "relaxed_by": "our DFT code", "cell": {"a": 12.823, "b": 4.867, "c": 5.535, "beta": 103.8}, "sites": [["Ta", "8f", 0.1403, 0.2463, 0.2657], ["O", "4e", 0, 0.1033, 0.25], ["O", "8f", 0.1103, 0.4453, 0.9752], ["O", "8f", 0.2049, 0.0705, 0.6276]], "starting_structure": "a calculated one from the Open Quantum Materials Database"}, "defect_in_r²SCAN": {"supercell_vectors_Å": [[6.411, -7.301, 0.028], [-7.755, -2.434, 5.341], [-5.068, -7.301, -5.397]], "the_16_nearest_atoms_from_the_guest_by_charge_Å": {"+5, not settled": [["O", -1.59, -0.69, -0.4], ["O", 0.28, -0.73, 1.63], ["O", 0.96, -1.36, -0.72], ["O", -0.67, 1.65, 0.68], ["O", -0.04, 0.66, -1.8], ["O", 1.75, 0.86, 0.03], ["Ta", 1.89, 0.08, -2.08], ["Ta", 1.11, -2.62, 0.83], ["Ta", 1.1, 2.7, 0.83], ["Ta", -1.92, 0.11, -2.35], ["O", -0.72, -3.06, 0.64], ["O", 2.8, -1.48, 1.34], ["O", 1.39, 1.67, 2.69], ["Ta", 0.41, 0.16, 3.5], ["O", -2.82, 1.61, -1.4], ["Ta", -2.47, 2.47, 0.55]], "+4, not settled": [["O", -1.61, -0.73, -0.39], ["O", 0.96, -1.37, -0.7], ["O", 0.29, -0.77, 1.71], ["O", -0.67, 1.64, 0.69], ["O", -0.04, 0.66, -1.8], ["O", 1.79, 0.84, 0.07], ["Ta", 1.88, 0.07, -2.05], ["Ta", 1.09, -2.58, 0.87], ["Ta", -1.92, 0.09, -2.27], ["Ta", 1.11, 2.66, 0.86], ["O", -0.71, -3.09, 0.68], ["Ta", 0.41, 0.1, 3.45], ["O", 1.39, 1.66, 2.74], ["O", 2.85, -1.52, 1.36], ["O", -2.83, 1.6, -1.37], ["Ta", -2.48, 2.46, 0.58]], "+3, not settled": [["O", 0.94, -1.44, -0.76], ["O", 0.27, -0.8, 1.7], ["O", -0.73, 1.63, 0.68], ["O", -1.7, -0.81, -0.43], ["O", -0.08, 0.64, -1.82], ["O", 1.79, 0.81, 0.06], ["Ta", 1.83, 0.01, -2.05], ["Ta", 1.04, -2.57, 0.81], ["Ta", -1.94, 0.01, -2.18], ["Ta", 1.06, 2.6, 0.83], ["O", -0.76, -3.14, 0.69], ["O", 1.34, 1.61, 2.73], ["Ta", 0.36, 0.05, 3.44], ["O", 2.82, -1.55, 1.34], ["Ta", -2.53, 2.42, 0.56], ["O", -2.88, 1.57, -1.39]], "+2, not settled": [["O", -1.66, -0.84, -0.64], ["O", -0.55, 1.79, 0.6], ["O", 1.18, -1.4, -0.86], ["O", 0.5, -0.85, 1.76], ["O", 0.1, 0.73, -2.04], ["O", 2.09, 0.92, -0.05], ["Ta", 1.23, -2.48, 0.69], ["Ta", 1.97, 0.1, -2.11], ["Ta", -1.73, 0.12, -2.32], ["Ta", 1.27, 2.64, 0.7], ["O", -0.57, -3.07, 0.57], ["O", -2.36, -1.39, 2.03], ["Ta", -2.38, -2.4, 0.48], ["Ta", 0.55, 0.12, 3.37], ["O", 1.55, 1.67, 2.62], ["Ta", -2.35, 2.51, 0.47]], "+1, not settled": [["O", -0.82, 1.69, 0.66], ["O", 0.31, -0.94, 1.81], ["O", 1.01, -1.57, -0.89], ["O", -1.82, -0.93, -0.54], ["O", 2.0, 0.79, 0.01], ["O", -0.08, 0.69, -2.05], ["Ta", 1.76, -0.03, -2.03], ["Ta", 1.02, 2.43, 0.74], ["Ta", 1.01, -2.53, 0.74], ["Ta", -1.89, 0.0, -2.19], ["O", -0.77, -3.19, 0.63], ["O", 1.35, 1.54, 2.68], ["Ta", 0.33, 0.01, 3.44], ["O", 2.83, -1.59, 1.3], ["O", -2.89, 1.53, -1.43], ["O", 1.01, 3.33, -0.86]], "-1, not settled": [["O", 0.32, 1.6, 0.77], ["O", -0.84, -1.43, -0.8], ["O", 1.27, -1.21, 1.51], ["Ta", -0.82, -0.23, -2.31], ["Ta", -1.52, 1.93, 0.21], ["O", 1.02, 0.4, -2.46], ["O", -2.64, 0.5, 1.1], ["O", -1.99, 1.26, -1.73], ["O", 2.02, -1.83, -1.07], ["Ta", 2.14, 2.08, 0.51], ["O", -1.55, -1.86, 1.91], ["O", 3.1, 0.49, -0.26], ["O", -0.41, 0.33, 3.14], ["Ta", -1.54, -2.87, 0.36], ["Ta", 1.39, -0.38, 3.18], ["Ta", 2.73, -0.34, -2.21]]}}}, "notes": {"on all the methods": ["Charges from +5 to −1 were calculated, in a supercell of 70 atoms whose images lie 9.7 Å apart. There, at one mean-value k-point, away from Γ, VASP relaxed 139 defect structures with PBEsol, and then, with r²SCAN, the best at each charge that the defect held. A relaxation stops, often at its first step in the second functional, once it is predicted to gain under 4 meV more in the first or 8 meV in the second (16 after its first step), and that gain is counted. One that runs out of steps may have up to 50 meV left. The size correction (after Kumagai and Oba) uses a static permittivity of 20 to 47 by axis. Of the structures in PBEsol, 72 began from random places, at charges of +5, +4, +3, +2, +1 and −1. Where PBEsol left other forms near the best there, the lowest few were relaxed in r²SCAN too. That stage, with its finds carried to nearby charges, lowered the first supercell's own state by 0.18 eV at −1. Since the first supercell's size can decide between close structures, one more of them, at a charge of +2, was relaxed in r²SCAN in a larger one too. No clearly lower state came of that.", "Only its likeliest places and some random ones were calculated, so a lower one may have been missed.", "A guest that takes a host atom's site, and leaves that atom between the others, can count as this defect too, but the search often misses such forms. The values aren't compared with those of the two as separate defects, which may cost less.", "Every value leaves out spin–orbit coupling, which in r²SCAN narrows the host's gap by 0.03 eV (1%).", "The host was relaxed with its symmetry kept. On a coarser k-mesh that both codes took, VASP's gap with the supercell's PAW files differs from our DFT code's in HSE06 by −0.093 eV (−2.0%), and in DD-RSH-CAM by −0.162 eV (−2.9%). The conduction-band bottom is set by our DFT code's gap, so depths below it from VASP's cells would change by as much against VASP's own.", "DD-RSH-CAM's share of exact exchange comes from the electronic permittivity in r²SCAN, and wasn't made self-consistent. Fitted to the screening in the random-phase approximation on r²SCAN's bands, its inverse range is 1.43 Å⁻¹.", "The search can still miss a lower structure. In 91 settled defects of a random sample, twelve further random starting structures at each charge that they held lowered the least energy at some Fermi level by over 0.1 eV in 11, in r²SCAN's first supercell. The median of those falls was 0.4 eV (17% of the gap), and the largest 1.9 eV. Counting unstable charges too, 27 of 424 states fell by over 0.1 eV. This record's values include no such further random structures.", "At a charge of −1, the stage with random starts replaced the search's earlier state, for a gain of under 0.5 eV. That earlier state didn't go on to any larger supercell or hybrid, where it could be the lower. ", "To scale any error here, 0.1 eV is 2.1% of this crystal's gap in HSE06. The tests and other runs of ours that the methods' notes cite mostly used earlier builds of the programs."], "on r²SCAN": ["Aligned by the mean electrostatic potential, HSE06's valence-band top lies 0.72 eV below r²SCAN's, and its conduction-band bottom 0.39 eV above r²SCAN's, whose gap is 3.63 eV with the supercell's settings. Unless it is said below, a deep level stays put while those edges move, so its depth changes by that edge's shift.", "With r²SCAN, VASP also relaxed the states that are stable or nearly so in a larger supercell, of 168 atoms whose images lie 12.8 Å apart, and corrected them likewise. That changed their energies by +0.40 eV at +5, +0.26 eV at +4, +0.15 eV at +3, +0.01 eV at +2, +0.01 eV at +1 and +0.07 eV at −1. The results include those changes, while the structures and the relaxation that follows a capture are the first cell's. Any other charge takes the change of the nearest one that was repeated. Counting from the valence-band top, the first cell alone gave (+5/+4) at 0.56 eV; (+4/+3) at 1.01 eV; (+3/+2) at 2.32 eV; (+2/+1) at 3.19 eV; (+1/−1) unsettled at 4.63 eV. A still larger cell might move (+5/+4), (+4/+3) and (+3/+2) by up to as much again, either way.", "The level (+1/0) isn't given: a further electron may well be held like the one before it, but this method can't show how deeply. Whatever that state's energy, the charges +1 and −1 cross 4.66 eV above the valence-band top and 0.08 eV below the conduction-band bottom, so the donor level is at least that deep.", "At a charge of +3, it has 6 O at 1.88 to 1.96 Å. At a charge of +2, with three unpaired electrons and 88% of the atoms' spin on one Co, it has 6 O at 1.97 to 2.28 Å. At a charge of +4, with one unpaired electron and 68% of the atoms' spin on one Co, it has 6 O at 1.81 to 1.98 Å. At a charge of +1, with two unpaired electrons and 85% of the atoms' spin on one Co, it has 6 O at 1.99 to 2.16 Å. At a charge of +5, with two unpaired electrons and 54% of the atoms' spin on one Co, it has 6 O at 1.78 to 1.95 Å.", "At a charge of +1 the defect can capture a hole from the valence-band top, which frees 3.19 eV. The atoms then move, by 3.4 amu^½ Å in mass-weighted distance, and give 0.91 eV to phonons, so the emission peaks at 2.28 eV. Of that relaxation, 0.35 eV is the correction for the cell's size, mostly for the ions' polarisation beyond it. The motion and its forces are only those within the cell. By the forces that set off that motion, the phonons' mean energy is 54 meV, and so the Huang–Rhys factor is 17. That makes the band 0.52 eV wide at half its height in the cold, and 0.59 eV at 300 K. The two states' parabolas cross 1.4 eV up, which is the classical barrier to capture without light. Any error in HSE06's gap passes into these energies. Stiff modes rule the phonons' mean energy, so the Huang–Rhys factor is a lower bound. This isn't the light of a transition within Co's own d or f shells, which wasn't calculated. The hole is taken from its band's edge, though by this method it first traps itself in this crystal, by 0.50 eV, which would lower the zero-phonon line by as much. In our tests of an earlier version of this method in GaN, emission peaks were 0.15 to 0.9 eV too low, or 4 to 26% of its gap.", "Where Co has a partly filled d or f shell, its levels are less sure, since r²SCAN misplaces such a shell. At a charge of +5 the correction for the cell's size is 2.0 eV. It takes the charge as a point, and hasn't been tested here at so high a charge, so what rests on that state is less sure than usual.", "These further numbers aren't settled. A state at a charge of 0 isn't counted, since some of the charge is in a band. If it is counted, then by r²SCAN's own states, at +5, +4, +3, +2, +1, 0 and −1, (+1/0) lies 0.05 eV inside the conduction band. A carrier in a wide orbital is counted from its band edge there, and moves with it from r²SCAN to HSE06. The energy of so spread an electron depends on the cell. At its one k-point, the perfect crystal's lowest empty level lies 0.12 eV above the conduction-band bottom.", "Whether a charge more negative than 0 is stable isn't known, since that turns on an energy that this method can't give.", "These numbers aren't settled, and are only for information. The charges that came out stable are +5, +4, +3, +2, +1 and −1. With the Fermi level at the valence-band top, the formation energy came out at 2.34 eV or less at a charge of 0 and 6.95 eV at −1. A bound isn't a run's energy, but that of the next charge with a weakly bound carrier added. Counted from the valence-band top, the runs put the level (+1/−1) at 4.66 eV.", "With the Fermi level less than 2.78 eV above the valence-band top its energy is below zero, so it would form until it had pushed the Fermi level back.", "The size correction reaches 2.0 eV in the first supercell, so the energy at a charge of +5 is less sure. The level (+5/+4) lies inside r²SCAN's own valence band, and would leave the gap if it moved with that edge to HSE06's. By this method, the last hole at a charge of +5 is bound hardly more deeply, if at all, than one that traps itself in the perfect crystal, which gains 0.50 eV with its self-interaction avoided. So it may belong or pass to the host, and that charge may not be stable. In such a compound of Ta, HSE06's gap may be too wide as well as too narrow, and the levels' depths err with it. The edges' error also passes into the formation energies of charged states, and of those with a shallow or localised carrier.", "The chemical potentials rest on energies at 0 K in r²SCAN, by our DFT code, of the elements, the host and any competing phases, each relaxed within its symmetry and searched for lower magnetic states in small cells. Those phases were picked from lists of known and predicted crystals by earlier calculations and learned potentials' estimates, so one may have been missed. Unmeasured cells that seem to be only the host with a little of the guest weren't counted.", "Only the nearest neighbours are listed, so longer bonds may be left out."], "on HSE06": ["Our DFT code then relaxed the perfect cell and eleven of the defect's structures in HSE06, on the same lattice. The perfect cell's atoms moved by up to 0.04 Å, which gained 0.10 eV, and the defect's structures were given the same moves beforehand. The valence-band top and the gap of 4.75 eV are HSE06's by our DFT code for the crystal's own cell, whose atoms were relaxed likewise, but on a k-mesh and with its symmetry kept. That widened the gap by 0.01 eV.", "At each structure's end our DFT code searched for a lower electronic state, with the net spin free. The atoms were held in that search, so it can miss a state that is lower only once they have moved. For the states that count it found none more than 0.03 eV lower.", "At a charge of +5 the defect was also relaxed from the structure and spin that it has in DD-RSH-CAM, which gave no clearly lower state that it holds tightly. At a charge of +4 the defect was also relaxed from the structure and spin that it has in DD-RSH-CAM, which gave no clearly lower state that it holds tightly. At a charge of +3 the defect was also relaxed from the structure and spin that it has in DD-RSH-CAM, which gave no clearly lower state that it holds tightly. At a charge of +1 the defect was also relaxed from the structure and spin that it has in DD-RSH-CAM, which gave no clearly lower state that it holds tightly.", "With r²SCAN, VASP also relaxed the states that are stable or nearly so in a larger supercell, of 168 atoms whose images lie 12.8 Å apart, and corrected them likewise. That changed their energies by +0.40 eV at +5, +0.26 eV at +4, +0.15 eV at +3, +0.01 eV at +2, +0.01 eV at +1 and +0.07 eV at −1. HSE06 wasn't run in that cell, and its energies at those charges are given the same changes. A still larger cell might move a level by up to as much again, either way. Any other charge takes the change of the nearest one that was repeated.", "As the Fermi level rises through the gap, the defect's charge goes from +5 to +4, then +3, then +2, then +1, then 0. (+5/+4) lies 0.06 eV above the valence-band top and 4.69 eV below the conduction-band bottom. (+4/+3) lies 0.56 eV above the valence-band top and 4.19 eV below the conduction-band bottom. (+3/+2) lies 1.59 eV above the valence-band top and 3.16 eV below the conduction-band bottom. (+2/+1) lies 3.78 eV above the valence-band top and 0.97 eV below the conduction-band bottom. (+1/0) isn't settled: at a charge of 0, a further electron may well be held like the one before it, but this method can't show by how much. It isn't known whether the defect can turn negative.", "Counting from the valence-band top, the study from r²SCAN's energies, in HSE06's gap of 4.74 eV on r²SCAN's structure, has (+5/+4) at 0.42 eV; (+4/+3) at 0.90 eV; (+3/+2) at 2.19 eV; (+2/+1) at 3.19 eV; (+1/−1) unsettled at 4.66 eV. Not all of that study's levels are settled.", "At a charge of +3, it has 6 O at 1.86 to 1.96 Å. At a charge of +4, with one unpaired electron and 79% of the atoms' spin on one Co, it has 6 O at 1.78 to 1.96 Å. At a charge of +2, with three unpaired electrons and 88% of the atoms' spin on one Co, it has 6 O at 1.95 to 2.32 Å. At a charge of +5, with two unpaired electrons and 80% of the atoms' spin on one Co and one O, it has 6 O at 1.77 to 1.96 Å. At a charge of +1, with two unpaired electrons and 87% of the atoms' spin on one Co, it has 6 O at 2.02 to 2.16 Å.", "At a charge of −1 it can rearrange, but the best such structure that was found misses being stable by 0.71 eV where it comes nearest: it has 2 O at 1.82 to 1.85 Å.", "The defect's own relaxation in HSE06 gained 0.23 eV at +5, 0.05 eV at +4, 0.02 eV at +3, 0.04 eV at +2, 0.02 eV at +1 and 0.05 eV at −1.", "At a charge of +1 the defect can capture a hole from the valence-band top, which frees 3.78 eV. The atoms then move, by 3.5 amu^½ Å in mass-weighted distance, and give 1.18 eV to phonons, so the emission peaks at 2.60 eV. Of that relaxation, 0.38 eV is the correction for the cell's size, mostly for the ions' polarisation beyond it. The motion and its forces are only those within the cell. By the forces that set off that motion, the phonons' mean energy is 57 meV, and so the Huang–Rhys factor is 21. That makes the band 0.61 eV wide at half its height in the cold, and 0.68 eV at 300 K. The two states' parabolas cross 1.4 eV up, which is the classical barrier to capture without light. Any error in HSE06's gap passes into these energies. Stiff modes rule the phonons' mean energy, so the Huang–Rhys factor is a lower bound. This isn't the light of a transition within Co's own d or f shells, which wasn't calculated. This hybrid's light, as it's calculated here, wasn't checked against measurement.", "Where Co has a partly filled d or f shell, its levels are less sure, since its starting structures and spins come from semilocal functionals, and a hybrid too can misplace such a shell. That near the valence-band top, and at so high a charge, (+5/+4) may not lie in the gap at all, given the error of the correction for the cell's size. At a charge of +5 the correction for the cell's size is 1.0 eV. It takes the charge as a point, and hasn't been tested here at so high a charge, so what rests on that state is less sure than usual.", "In the study in r²SCAN, the last hole at a charge of +5 is bound hardly more deeply, if at all, than one that traps itself in the perfect crystal, which gains 0.50 eV with its self-interaction avoided. So it may belong or pass to the host, and that charge may not be stable. In such a compound of Ta, HSE06's gap may be too wide as well as too narrow, and the levels' depths err with it.", "The search can miss holes that are trapped on separate anions, and the hybrid was given a further start for them only where its notes say so, on one choice of atoms. So a state with several holes may lie lower than any here, by some tenths of an eV or more, which would move or add levels on the valence band's side.", "Only the nearest neighbours are listed, so longer bonds may be left out."], "on DD-RSH-CAM": ["Our DFT code then relaxed the perfect cell and seven of the defect's structures in DD-RSH-CAM, on the same lattice. The perfect cell's atoms moved by up to 0.07 Å, which gained 0.39 eV, and the defect's structures were given the same moves beforehand. The valence-band top and the gap of 5.64 eV are DD-RSH-CAM's by our DFT code for the crystal's own cell, whose atoms were relaxed likewise, but on a k-mesh and with its symmetry kept. That widened the gap by 0.02 eV. DD-RSH-CAM's share of exact exchange falls from 100% at short range to 19% at long range, which is the inverse of the crystal's electronic permittivity, and is half way between at 0.3 Å. Where a band edge is made of d levels whose shell isn't full, DD-RSH-CAM's gap can be far too wide: by 1 to 3 eV in the monoxides from MnO to NiO (Liu et al., 2020, J. Phys.: Condens. Matter 32, 015502). In our tests it is 0.7 eV too wide in TiO₂, whose shell is empty, and in LiCoO₂, whose cobalt has no moment, it is 6.5 eV where HSE06 gives 4.2.", "At each structure's end our DFT code searched for a lower electronic state, with the net spin free. The atoms were held in that search, so it can miss a state that is lower only once they have moved. At a charge of +5 the state that counts is that search's, with six unpaired electrons, and lies 0.21 eV below the state with two unpaired electrons from which the search began, which is part of its gain on relaxing. At a charge of +4 the state that counts is that search's, with five unpaired electrons, and lies 1.17 eV below the state with one unpaired electron from which the search began, which is part of its gain on relaxing. At a charge of +3 the state that counts is that search's, with four unpaired electrons, and lies 1.11 eV below the state with no net spin from which the search began, which is part of its gain on relaxing.", "With r²SCAN, VASP also relaxed the states that are stable or nearly so in a larger supercell, of 168 atoms whose images lie 12.8 Å apart, and corrected them likewise. That changed their energies by +0.40 eV at +5, +0.26 eV at +4, +0.15 eV at +3, +0.01 eV at +2, +0.01 eV at +1 and +0.07 eV at −1. DD-RSH-CAM wasn't run in that cell, and its energies at those charges are given the same changes. A still larger cell might move a level by up to as much again, either way. Any other charge takes the change of the nearest one that was repeated.", "Its levels in DD-RSH-CAM aren't settled, since not every run finished soundly.", "Counting from the valence-band top, the study from r²SCAN's energies, in HSE06's gap of 4.7 eV, has (+5/+4) at 0.42 eV; (+4/+3) at 0.90 eV; (+3/+2) at 2.19 eV; (+2/+1) at 3.19 eV; (+1/−1) unsettled at 4.66 eV. That puts (+5/+4) 4.32 eV, (+4/+3) 3.84 eV, (+3/+2) 2.55 eV and (+2/+1) 1.55 eV below HSE06's conduction-band bottom. Not all of that study's levels are settled.", "These further numbers aren't settled. A state at a charge of −1 isn't counted, since our DFT code's search led to an electronic state 1.27 eV lower, for which there is no sound result. If it is counted, then by DD-RSH-CAM's own states, at +5, +4, +3, +2, +1 and −1, (+5/+3) lies 0.82 eV above the valence-band top, (+3/+2) lies 2.00 eV above the valence-band top, (+2/+1) lies 0.50 eV below the conduction-band bottom and the uncounted state at a charge of −1 misses being stable by 2.04 eV."]}, "run_times": ["HSE06 single point, with a search for lower states, in our DFT code, 2 runs (70 to 71 atoms): 562 to 1,059 s each on 8 vCPUs (AMD EPYC).", "HSE06 relaxation, with a search for lower states, in our DFT code, 12 runs (70 to 71 atoms): 305 to 14,185 s each on 8 vCPUs (AMD EPYC, Intel Xeon).", "HSE06 band edges of the host in our DFT code (14 atoms): 24 s on 16 vCPUs (AMD EPYC).", "HSE06 relaxation of the host's own cell in our DFT code (14 atoms): 191 s on 8 vCPUs (Intel Xeon).", "HSE06 band edges of the host in our DFT code (14 atoms): 157 s on 8 vCPUs (Intel Xeon).", "DD-RSH-CAM single point, with a search for lower states, in our DFT code (70 atoms): 770 s on 8 vCPUs (AMD EPYC).", "DD-RSH-CAM relaxation, with a search for lower states, in our DFT code, 8 runs (70 to 71 atoms): 640 to 33,554 s each on 8 vCPUs (AMD EPYC, Intel Xeon).", "DD-RSH-CAM band edges of the host in our DFT code (14 atoms): 86 s on 16 vCPUs (AMD EPYC).", "DD-RSH-CAM relaxation of the host's own cell in our DFT code (14 atoms): 487 s on 8 vCPUs (Intel Xeon).", "DD-RSH-CAM band edges of the host in our DFT code (14 atoms): 159 s on 8 vCPUs (AMD EPYC).", "HSE06 single point of a reference in our DFT code (2 atoms): 372 s on 8 vCPUs (AMD EPYC).", "r²SCAN single point, with a search for lower states, in our DFT code, 7 runs (70 to 71 atoms): 144 to 1,037 s each on 8 vCPUs (Intel Xeon).", "r²SCAN single point of a reference in our DFT code (2 atoms): 17 s on 8 vCPUs (AMD EPYC).", "G₀W₀ of the host in our DFT code (14 atoms): 18 s on 16 vCPUs (AMD EPYC).", "G₀W₀ of a doped supercell in our DFT code (71 atoms): 68 s on 16 vCPUs (AMD EPYC)."]}